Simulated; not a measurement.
{"defect": "a dangling bond on Si, backed by three N", "passivant": "NH₂", "place": "1.0 Å into the amorphous Si₃N₄ from interface 2, the N face, (000-1), of GaN under Si₃N₄", "stack": "Si₃N₄ on the polar faces of GaN", "series": ["one dangling bond's passivants (at H168, a dangling bond on Si, backed by three N) in a stack of Si₃N₄ on the polar faces of GaN, by the passivant", "NH₂ on the dangling bonds in a stack of Si₃N₄ on the polar faces of GaN", "NH₂, at the dangling bond that H168 leaves in a stack of Si₃N₄ on the polar faces of Al₀.₂₅Ga₀.₇₅N, and in stacks of the same bonding, by the channel's share of Al"], "model": "The clean cell has 292 atoms and is 11.5 × 11.5 Å in the plane. It repeats 12 Å of GaN and 11 Å of amorphous Si₃N₄, with no vacuum. In the plane the GaN has r²SCAN's lattice constant (a = 3.184 Å). The film is one small network of about 3.0 g/cm³, which stands in for the glass. 10% of its atoms are H, which its band edges and permittivity leave out. Interface 1 has 13 Ga–N bonds to the film. Interface 2 has seven N–Si bonds to the film, with three threefold N atoms left unbonded to it. Both faces' bonding was chosen by counting electrons, to fill every bond and to offset the crystal's polarisation. In r²SCAN the highest filled level, which lies mostly on N in the film, is 0.4 eV over the channel's valence edge. The cell has one twofold N atom, five fourfold N atoms and one fivefold Si atom. The cell is one of 48 networks that were annealed by switching bonds under a model of springs, with 21 H atoms on chosen sorts of site. The learned potential PET-MAD relaxed the lowest, and r²SCAN chose among eight for a low energy, a clean gap, a small field in the channel and a usual density. The cell was aged until 47 anneals and pushes with PET-MAD proposed nothing that r²SCAN put 0.01 eV lower. r²SCAN then relaxed its atoms and its period. A real interface has many local structures, and this is only one.", "method": "Plane-wave PAW DFT in our DFT code, with waves that fade out about a cutoff of 510 eV and end at 561, the one k-point (¼, ¼, ¼) and 0.01 eV of Gaussian smearing. The meta-GGA r²SCAN and the screened hybrid HSE06 each relaxed all the atoms, at a fixed lattice. The learned potential PET-MAD, which knows no charge, relaxed 12 starts of the bare defect and 60 with the passivant, and proposed their forms. Rough neutral single points, and then the relaxed states' orbitals, suggested which charges could be stable with the Fermi level between about 0.0 and 4.8 eV on HSE06's scale below. No charge past ±4 was tried, nor past ±2 in a cell that differs from the clean one only by an O atom or an added H. r²SCAN relaxed the likeliest forms, and any that were built by rule, with the charge +1, 0 or −1 when bare and +2, +1 or 0 with the passivant. In each charge that the passivated one held, it also relaxed any new form among the lowest two that another learned potential found from those forms and 32 or more distortions. For the passivated defect that search had two rounds, whose starts and forms are counted together, repeats included. The second had more and other distortions, and handed up to twice as many forms to r²SCAN. HSE06 relaxed the lowest of them, and further starts. Each charge's lowest state was then solved again with a free spin and a search for lower electronic states. A charge counts only if it stays at the defect, and its periodic images are removed by this study's own solution of Komsa and Pasquarello's model for layered dielectrics. The single points are only of the charges that HSE06 holds. So small a cell can't show a shallow level. A layer's band edges are calculated apart, in the same functional on a k-mesh, and lined up by the potential at its inner atoms. They are the bulk material's, and lack a thin layer's confinement, though a monolayer's are those of the lone sheet. A crystal's have r²SCAN's shift from spin–orbit coupling, which nothing else has, and a glass's lie in the tails of its bands. No energy has vibrations or temperature.", "known_errors": "Against 10 measured activation energies of H₂'s reaction with dangling bonds and of the H's loss, with zero-point terms, HSE06 was 0.35 eV off on average (16% of their size). That missed our marks, but beat predicting no change between like cases. The others' mean misses were: HISS 0.36 eV (17%), r²SCAN 0.39 eV (18%). At the Si and Ge of a channel, its barriers counted from H₂ in the gas were on average 0.33 eV too low (21%), and its energies to free an H atom 0.48 eV too high (18%). Some of the measured barriers count from H₂ dissolved in the oxide, which could move that first error by 0.1 eV (6%) either way. Those are all in Si, SiGe, SiC or SiO₂, and no other material's, passivant's or step's energy was checked. r²SCAN's anharmonic X–H stretches were on average 2.6% from 12 measured ones, some of them on free surfaces. That failed our check, as it did no better between like cases than predicting no change. Against 10 measured levels of dangling bonds at Si and SiC under SiO₂, HSE06 was 0.58 eV off on average (28% of the gap). That failed our check, as it did no better between like cases than predicting no change. On Si its +1/0 levels were on average 0.31 eV too low (28%), and its 0/−1 levels 0.13 eV too high (12%). On SiC those of a C adatom over a second-layer C, which may not be the measured centre, were 2.01 eV too high (62%). On the hollow site, which was tried afterwards, its +1/0 level was 0.43 eV too low (13%), and its 0/−1 level 0.92 eV too high (28%). Against 46 measured levels of main-group defects in bulk crystals, placed in the middle of such stacks' channels, HSE06 gave a value for 43, and was 0.13 eV off on average (7% of the gap). That missed our marks, but beat predicting no change between like cases. Against 24 measured levels of transition metals placed likewise, HSE06 was 0.18 eV off on average (13% of the gap). That passed our check. Against 9 measured levels in insulators, which are less surely assigned, HSE06 gave a value for 7, and was 0.54 eV off on average (8% of the insulator's calculated gap), mostly too low. That missed our marks, but beat predicting no change between like cases. Against 36 measured valence offsets at insulators, HSE06 was 0.73 eV off on average (36% of their size), mostly too low. That missed our marks, but beat predicting no change between like cases. HSE06's isotropic hyperfine couplings were a median of 22% from 9 measured ones. That missed our marks, but beat predicting no change between like cases. This stack's HSE06 barrier for holes from amorphous Si₃N₄ into GaN, at its (0001) face, is 0.10 eV (23%) over the median of 4 laboratories' measurements, which span 1.6 eV. This stack's HSE06 barrier for holes from GaN into amorphous Si₃N₄, at its (000-1) face, is 0.51 eV (11% of the latter layer's calculated gap) under the median of 2 laboratories' measurements. At the nitride's K centre (a dangling bond on Si with three N behind it), HSE06 had the neutral's spin on that Si, as measured, at 6 of 6 sites, and the measured negative U at 2 of 6 sites (with no value at 1). The mean of its two levels was 1.22 eV too low (27% of the gap). This is no independent check. A 4×4 k-mesh moved r²SCAN's formation energies of seven defects by up to 0.03 eV (about 1%) in a stack on Si that is 12 Å wide, and a Si vacancy's by 0.18 eV (about 5%) in one of 11 Å. The search for forms had one round unless the method says two, and it can miss a lower one, above all in a glass. After one round, a harder search put some charge over 0.1 eV lower in r²SCAN in 18 of 70 random defects, by 0.55 eV on average (19% of those formation energies) and up to 1.3. After two, a third round did so in 8 of 50 others, by 0.47 eV on average (23% of those formation energies) and up to 1.0. A state with fewer than two unpaired electrons had our DFT code's light search for lower electronic states, and its standard one lowered none of 180 such states. In 139 defects, VASP's r²SCAN levels on the same structures differed by 0.02 eV on average (0.8% of the first layer's HSE06 gap). In 73 cases drawn at random, a wider search from another seed found a passivated form over 0.1 eV lower in r²SCAN for 21, by up to 3.44 eV (74% of its binding energy). In 69 cases, VASP's r²SCAN binding energy on the same structures differed by 0.03 eV on average (0.5%).", "notes": ["The stack was built round an H atom at this site, so a larger passivant may have less room than one that was there as the insulator grew.", "In each charge the search preferred forms in which the passivant stays as a cap on that atom. One with other bonds can be lower.", "In HSE06 the valence band of amorphous Si₃N₄ reaches into the gap of GaN, to 0.31 eV, so a level or a Fermi level under that lies in that band.", "Bare: The defect may have further levels in its own layer's wider gap, since a charge whose orbital lies in the bands of GaN can't be kept on it here.", "Bare: At a level outside the gap of GaN, one of the two charges would in time give its carrier to those bands. It stays at the defect here, since this thin cell's gap is wider or its own atoms hold it.", "With the passivant: The defect may have further levels in its own layer's wider gap, since a charge whose orbital lies in the bands of GaN can't be kept on it here.", "With the passivant: A level within about 1 eV of an edge of amorphous Si₃N₄ may be that of a carrier which the glass traps by itself, beside the defect."], "conventions": "Edges, levels and orbitals count from each functional's own valence edge of GaN, where that layer comes nearest to the bare defect. A built-in field makes that edge vary with depth, which moves any energy that changes the charge. A binding energy is what it takes to remove the passivant, and a reaction energy is negative where passivation gives energy off. An energy at an edge or at mid-gap has the Fermi level there in GaN, and each defect in its lowest held charge. Atoms keep their numbers in the clean stack, added ones follow those, and z runs across the layers. Each near atom is at its periodic image nearest the defect, so a bond may cross the cell's edge. An IAO charge is an atom's charge in our DFT code's intrinsic atomic orbitals.", "band_edges_eV": {"HSE06": {"GaN": {"valence": 0.0, "conduction": 3.21}, "amorphous Si₃N₄": {"valence": 0.31, "conduction": 4.76}}, "HISS": {"GaN": {"valence": 0.0, "conduction": 4.06}, "amorphous Si₃N₄": {"valence": 0.24, "conduction": 5.52}}, "TASK": {"GaN": {"valence": 0.0, "conduction": 3.11}, "amorphous Si₃N₄": {"valence": 0.4, "conduction": 4.91}}, "r²SCAN": {"GaN": {"valence": 0.0, "conduction": 2.36}, "amorphous Si₃N₄": {"valence": 0.4, "conduction": 3.95}}, "G₀W₀ from HSE06, in the bulk crystal, on HSE06's scale, with no like correction to the defect's levels": {"known_error": "G₀W₀'s edges aren't shown to be better than the hybrids'. It has no vertex terms or vibrations, its gap of Si is 1.41 eV, or 26% over the 1.12 measured at room temperature, and a start from r²SCAN made seven crystals' gaps 6 to 15% narrower.", "GaN": {"valence": -0.8, "conduction": 3.11}}}, "binding_energy_eV": {"against a free NH₂ radical": {"with both in charge 0": {"HSE06": 4.25, "HISS": 4.43, "r²SCAN": 4.29}, "at mid-gap": {"HSE06": 2.8, "HISS": 3.1, "r²SCAN": 3.1}, "at the conduction edge": {"HSE06": 4.25, "HISS": 4.17, "r²SCAN": 4.28}}}, "reaction_energy_at_mid-gap_eV": {"exchanging atoms with N₂ molecules and H₂ molecules": {"HSE06": -1.32, "HISS": -1.75, "r²SCAN": -1.62}, "from NH₃, giving off 1/2 H₂": {"HSE06": -0.2, "HISS": -0.52, "r²SCAN": -0.63}}, "effect on the gap of GaN": {"bare, it has a deep level in the gap; with the passivant, it is neutral across the gap, apart from carriers that the stack's own atoms trap beside it": ["HSE06", "HISS", "TASK"], "bare, it has the charge +1 across the gap, as a fixed charge or an ionised donor; with the passivant, it is neutral across the gap, apart from carriers that the stack's own atoms trap beside it": ["r²SCAN"]}, "lowest_held_charges_as_the_Fermi_level_rises_through_that_gap": {"bare": {"HSE06": ["+1", "0"], "HISS": ["+1", "0", "−1"], "TASK": ["+1", "0", "−1"], "r²SCAN": ["+1"]}, "passivated": {"HSE06": ["+1 (with carriers in a trap beside the site)", "0"], "HISS": ["+1 (with carriers in a trap beside the site)", "0"], "TASK": ["+1 (with carriers in a trap beside the site)", "0"], "r²SCAN": ["+1 (with carriers in a trap beside the site)", "0"]}}, "charge_transition_levels_eV": {"bare": {"+1/0": {"HSE06": 3.06, "HISS": 3.36, "TASK": 2.65, "r²SCAN": 2.37}, "0/−1": {"HSE06": 3.23, "HISS": 3.79, "TASK": 3.09, "r²SCAN": 2.71}}, "passivated": {"+1/0, with carriers in a trap beside the site": {"HSE06": 0.82, "HISS": 1.23, "TASK": 0.29, "r²SCAN": 0.34}}}, "agreement_of_the_functionals": {"spread_of_the_binding_energy_at_mid-gap": "0.30 eV, or 11% of HSE06's binding energy", "all_give_the_reaction_with_the_elements_one_sign": true}, "bare_at_mid-gap_in_HSE06": [{"charge": "+1", "net_spin_moment_mu_B": 0, "atoms": [{"atom": "Si167", "bonds_angstrom": {"N259": 1.722, "N248": 1.754, "N8": 1.776, "N7": 1.936}, "bond_angles_degrees": [93.6, 105.9, 110.9, 113.9, 115.3, 115.9], "iao_charge": 1.46, "iao_charge_in_the_clean_stack": 1.28}], "new_bonds_angstrom": {"N7–Si167": 1.94}, "largest_move_of_a_host_atom_angstrom": {"within 5 Å": 1.27, "beyond": 0.14}, "included_correction_for_periodic_images_eV": 0.1}], "passivated_in_HSE06": [{"charge": "+1", "net_spin_moment_mu_B": 1, "atoms": [{"atom": "N293", "bonds_angstrom": {"H295": 1.01, "H294": 1.013, "Si167": 1.725}, "bond_angles_degrees": [107.3, 111.8, 119.5], "iao_charge": -0.93}, {"atom": "H294", "bonds_angstrom": {"N293": 1.013}, "iao_charge": 0.31}, {"atom": "H295", "bonds_angstrom": {"N293": 1.01}, "iao_charge": 0.3}, {"atom": "Si167", "bonds_angstrom": {"N293": 1.725, "N259": 1.748, "N8": 1.757, "N248": 1.79}, "bond_angles_degrees": [100.6, 105.7, 110.7, 112.1, 113.4, 113.7], "iao_charge": 1.49, "iao_charge_in_the_clean_stack": 1.28}, {"atom": "N5", "bonds_angstrom": {"Ga23": 1.923, "Ga21": 1.923, "Ga18": 1.925}, "bond_angles_degrees": [114.4, 116.3, 116.6], "iao_charge": -0.58, "iao_charge_in_the_clean_stack": -0.92}], "new_bonds_angstrom": {"Si167–N293": 1.72, "N293–H294": 1.01, "N293–H295": 1.01}, "largest_move_of_a_host_atom_angstrom": {"within 5 Å": 0.16, "beyond": 0.04}, "hirshfeld_spins": {"N5": 0.75}, "hyperfine_couplings_MHz": [{"atom": "Ga23", "isotope": "Ga-69", "isotropic": -112.4, "principal_values": [-114.3, -113.2, -109.8]}, {"atom": "N5", "isotope": "N-14", "isotropic": 34.9, "principal_values": [-4.1, -4.1, 113.0]}, {"atom": "Ga21", "isotope": "Ga-69", "isotropic": -106.8, "principal_values": [-108.1, -107.3, -104.9]}, {"atom": "N38", "isotope": "N-14", "isotropic": 4.7, "principal_values": [2.0, 2.1, 10.0]}], "localised_orbitals": [{"eV": 1.41, "spin": "down", "filling": 0.0, "share_on_the_near_atoms": 0.73, "largest_shares": {"N5": 0.68}}], "included_correction_for_periodic_images_eV": 0.09}, {"charge": "0", "net_spin_moment_mu_B": 0, "atoms": [{"atom": "N293", "bonds_angstrom": {"H295": 1.007, "H294": 1.015, "Si167": 1.718}, "bond_angles_degrees": [108.7, 111.7, 119.0], "iao_charge": -0.93}, {"atom": "H294", "bonds_angstrom": {"N293": 1.015}, "iao_charge": 0.31}, {"atom": "H295", "bonds_angstrom": {"N293": 1.007}, "iao_charge": 0.3}, {"atom": "Si167", "bonds_angstrom": {"N293": 1.718, "N8": 1.749, "N259": 1.753, "N248": 1.801}, "bond_angles_degrees": [101.7, 108.6, 110.5, 110.7, 110.8, 114.1], "iao_charge": 1.49, "iao_charge_in_the_clean_stack": 1.28}], "new_bonds_angstrom": {"Si167–N293": 1.72, "N293–H294": 1.01, "N293–H295": 1.01}, "largest_move_of_a_host_atom_angstrom": {"within 5 Å": 0.16, "beyond": 0.04}, "included_correction_for_periodic_images_eV": 0.0, "near_atoms_angstrom": {"N293": [0.01, 0.26, 0.13], "H294": [-0.99, 0.33, 0.01], "H295": [0.47, 0.76, -0.62], "Si167": [0.51, -1.35, 0.48], "H163": [-0.2, 1.74, 1.42], "N259": [-0.74, -2.45, -0.08], "N8": [0.58, -1.33, 2.22], "N273": [0.17, -1.18, -2.38], "N248": [2.08, -1.71, -0.32], "Si227": [-0.98, 0.21, -2.72], "N271": [-0.36, 1.87, -2.29], "Ga23": [-0.78, -0.02, 2.89], "N11": [-0.28, 1.81, 2.43], "Si195": [-0.36, -2.7, -1.74], "H174": [2.69, 1.23, 1.37], "N252": [2.24, 0.82, -2.25], "Si189": [1.84, -2.0, -2.07], "N5": [-2.48, -0.5, 2.32], "N288": [-2.68, -0.19, -2.23], "Si212": [1.25, 2.09, -2.82], "Ga26": [2.29, -0.72, 2.9], "Si230": [3.44, 1.33, -1.03], "Ga20": [0.14, -3.13, 2.86]}}], "hydrogen's_vibrations_in_r²SCAN": {"charge": "0", "stretches_with_only_that_bond's_atoms_moving_per_cm": [{"bond": "N293–H295", "length_angstrom": 1.008, "with_H": {"harmonic": 3576, "anharmonic_fundamental": 3420}, "with_D": {"harmonic": 2613, "anharmonic_fundamental": 2529}}]}, "higher_forms_with_the_passivant": {"charge 0": {"r²SCAN": [{"eV_higher": 1.0, "net_spin_moment_mu_B": 0, "new_bonds_angstrom": {"H163–N263": 1.04, "Si167–N293": 1.8, "N293–H294": 1.03, "N293–H295": 1.02}, "broken_bonds_angstrom": {"N11–H163": 2.18}}]}}, "charges_tried_and_not_held_with_the_passivant": {"HSE06": {"+2": "a hole lay in the stack's own filled states, wholly or in part"}, "r²SCAN": {"+2": "a hole lay in the stack's own filled states, wholly or in part"}}, "run_times": ["r²SCAN relaxation in our DFT code, 7 runs (291 to 292 atoms): 60 to 322 s each on 16 vCPUs (AMD EPYC).", "search of the defect's forms with the learned potential PET-MAD, 3 runs (291 to 294 atoms): 236 to 616 s each on 16 vCPUs (AMD EPYC, Intel Xeon).", "r²SCAN single point with a search for lower states in our DFT code, 4 runs (291 to 292 atoms): 124 to 329 s each on 16 vCPUs (AMD EPYC, Intel Xeon).", "r²SCAN rough single points on the proposed forms in our DFT code, 5 runs (291 to 294 atoms): 26 to 334 s each on 16 vCPUs (AMD EPYC, Intel Xeon).", "HSE06 relaxation in our DFT code (292 atoms): 520 s on 16 vCPUs (AMD EPYC).", "HSE06 single point with a search for lower states in our DFT code (292 atoms): 599 s on 32 vCPUs (AMD EPYC).", "HSE06 relaxation in our DFT code, 3 runs (291 atoms): 21 to 39 s each on one H200.", "HSE06 single point with a search for lower states in our DFT code, 3 runs (291 atoms): 36 to 51 s each on one H200.", "HISS single point with a search for lower states in our DFT code, 3 runs (291 atoms): 60 to 78 s each on one H200.", "HISS single point with a search for lower states in our DFT code (292 atoms): 620 s on 32 vCPUs (AMD EPYC).", "TASK single point with a search for lower states in our DFT code, 4 runs (291 to 292 atoms): 135 to 543 s each on 16 vCPUs (AMD EPYC, Intel Xeon).", "r²SCAN relaxation in our DFT code, 12 runs (294 atoms): 12 to 51 s each on one H100.", "relaxations with a learned potential, and not DFT, 4 runs (294 atoms): 7 to 32 s each on one shared H100.", "r²SCAN single point with a search for lower states in our DFT code, 2 runs (294 atoms): 14 to 19 s each on one H100.", "HSE06 relaxation in our DFT code, 3 runs (294 atoms): 18 to 39 s each on one H100.", "HSE06 single point with a search for lower states in our DFT code, 2 runs (294 atoms): 39 to 45 s each on one H100.", "HISS single point with a search for lower states in our DFT code, 2 runs (294 atoms): 59 to 65 s each on one H100.", "TASK single point with a search for lower states in our DFT code, 2 runs (294 atoms): 18 to 19 s each on one H100.", "r²SCAN displacements of hydrogen in our DFT code (294 atoms): 419 s on 16 vCPUs (Intel Xeon 6975P-C)."]}